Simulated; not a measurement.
{"formula": "Ho3GaO6", "space_group": "Cmc2_1", "property": "effective masses", "method": {"name": "r²SCAN without spin–orbit coupling or phonons, as the bare bands' conductivity masses, averaged over each edge's carriers at 300 K", "program": "Our DFT code and BoltzTraP2 26.3.1", "known_error": "We have no test with 4f electrons in the core, and in our tests against HSE06 with spin–orbit coupling, r²SCAN's mean masses were 8% off for the electrons of 12 semiconductors and 13% off for the holes of nine, which were mostly too light."}, "notes": ["A carrier's mass is the harmonic mean over directions.", "The distance to the next band is the least at one k-point, among the states within 0.1 eV of the edge.", "Real 4f levels, which are left out, can lie within the gap, and then take the place of a band edge.", "Coordinates of k are in the reciprocal axes of the conventional cell.", "The remaining notes are on the crystal's structure and ground state.", "Ho is calculated as trivalent, with its 4f electrons held in the core, so their moment and levels are left out. Its PAW file is pslibrary's, regenerated with an added f projector that was set by agreement with VASP.", "The gap in r²SCAN is usually too narrow, but the 4f levels that are left out, above all Pr's and Tb's, can really lie inside a wide gap, and make the real one narrower still."], "values": {"electron_mass_mₑ": 0.46, "electron_masses_by_direction_mₑ": {"along c": 0.43, "along a": 0.46, "along b": 0.47}, "electron_density_of_states_mass_mₑ": 0.44, "effective_density_of_conduction_states_at_300_K_per_cm3": 7.4e+18, "conduction_bottom_at": "Γ", "distance_to_the_next_conduction_band_eV": 1.05, "hole_mass_mₑ": 2.1, "hole_masses_by_direction_mₑ": {"along c": 0.81, "along b": 9.1, "along a": 13}, "hole_density_of_states_mass_mₑ": 4.1, "effective_density_of_valence_states_at_300_K_per_cm3": 2.1e+20, "valence_top_at": "zone-boundary point k = (0, 1, 0)", "distance_to_the_next_valence_band_eV": 0.1}, "structure": {"cell": {"a": 8.776, "b": 10.999, "c": 5.372}, "sites": [["Ho", "4a", 0, 0.102, 0], ["Ho", "8b", 0.1929, 0.3949, 0.0484], ["Ga", "4a", 0, 0.3067, 0.5787], ["O", "4a", 0, 0.284, 0.2409], ["O", "4a", 0, 0.4614, 0.7228], ["O", "8b", 0.1585, 0.236, 0.7585], ["O", "8b", 0.1604, 0.0169, 0.2749]], "relaxed_in": "r²SCAN", "starting_structure": "a measured one from the Crystallography Open Database"}, "ground_state": {"method": "r²SCAN", "program": "our DFT code", "energy_above_hull_meV_per_atom": 0, "magnetic_order_without_4f_moments": "none"}, "run_times": {"this_property": ["Our DFT code, r²SCAN single point with band energies, 5 runs (20 atoms, 48 k-points): from 10 s (bands at 45 k-points) to 36 s (bands at 320 k-points) on 16 vCPUs (AMD EPYC), summing to 1.9 min.", "Our DFT code, r²SCAN single point with band energies (20 atoms, 48 k-points, bands at 27 k-points): 25 s on 4 vCPUs (AMD EPYC).", "BoltzTraP2, band interpolation and Boltzmann transport (20 atoms, 6 bands, 498 irreducible k-points): 17 s on 4 vCPUs (AMD EPYC).", "Together these used 33 vCPU-minutes."]}}